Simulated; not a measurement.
{"formula": "K2TeO3", "space_group": "P-3", "property": "point defect", "of": {"defect": "interstitial H"}, "method": {"name": "DD-RSH-CAM supercell at one k-point, with the atoms held where r²SCAN left them after a search in PBEsol, and corrected for its size", "program": "VASP 6.6.1, with our DFT code for the band gap and the permittivities, and pydefect 0.10.1 for the correction"}, "notes": ["Charges from +1 to −1 were calculated, in a supercell of 72 atoms whose images lie 10.9 Å apart. There, at one mean-value k-point, away from Γ, VASP relaxed ten defect structures with PBEsol, and then, with r²SCAN, the best at each charge that the defect held. A relaxation stops, often at its first step in the second functional, once it is predicted to gain under 4 meV more in the first or 8 meV in the second, and that gain is counted. One that runs out of steps may have up to 50 meV left. The size correction (after Kumagai and Oba) uses a static permittivity of 5.6 to 7.1 by axis.", "VASP then ran DD-RSH-CAM on four of the defect's structures and on the perfect cell, with the atoms held. Those are the states that were stable in r²SCAN or might become so, and the hybrid hasn't tested any other charge. The valence-band top is the perfect cell's highest level, moved by r²SCAN's step from its k-point to the true top, and the gap of 6.8 eV is DD-RSH-CAM's by our DFT code. These values leave out spin–orbit coupling, which hardly changes the ground state's gap. DD-RSH-CAM's share of exact exchange falls from 100% at short range to 37% at long range, which is the inverse of the crystal's electronic permittivity, and is half way between at 0.4 Å.", "Only its likeliest places were calculated, so a lower one may have been missed. Only the nearest neighbours are listed, so longer bonds may be left out.", "The remaining notes are on the crystal's structure and ground state.", "The gap in r²SCAN is typically 20 to 30% too narrow, by our tests."], "caution": "Some of these results are doubtful; see the notes after them.", "structure": {"cell": {"a": 6.293, "c": 7.045}, "sites": [["K", "1a", 0, 0, 0], ["K", "1b", 0, 0, 0.5], ["K", "2d", "1/3", "2/3", 0.1211], ["Te", "2d", "1/3", "2/3", 0.6419], ["O", "6g", 0.1058, 0.3792, 0.7635]], "relaxed_in": "r²SCAN", "starting_structure": "a measured one from the Crystallography Open Database"}, "values": {"host_band_gap_eV": 6.8, "stable_charges": [1, 0, -1], "transition_levels": [{"charges": "+1/0", "above_valence_band_eV": 4.8, "below_conduction_band_eV": 2.0}, {"charges": "0/-1", "above_valence_band_eV": 4.88, "below_conduction_band_eV": 1.91}]}, "ground_state": {"method": "r²SCAN", "program": "our DFT code", "energy_above_hull_meV_per_atom": 0, "magnetic_order": "none"}, "notes_on_the_results": {"notes": ["As the Fermi level rises through the gap, the defect's charge goes from +1 to 0, then −1. (+1/0) lies 4.80 eV above the valence-band top and 2.00 eV below the conduction-band bottom. (0/−1) lies 4.88 eV above the valence-band top and 1.91 eV below the conduction-band bottom.", "Counting from the valence-band top, the study from r²SCAN's energies, in HSE06's gap of 4.8 eV, has (+1/0) at 2.40 eV; (0/−1) unsettled at 4.10 eV. That puts (+1/0) 2.36 eV below HSE06's conduction-band bottom. That study's energy at a charge of 0 isn't plain r²SCAN's, whose self-interaction tends to spread a carrier. The trapped electron's energy is taken from its orbital, as calculated in the same structure without that carrier.", "At a charge of +1, it has 1 O at 1.02 Å, and 2 O atoms have moved 1.1 to 1.3 Å towards it. At a charge of 0, with one unpaired electron and 57% of the atoms' spin on one Te, it has 1 O at 0.97 Å. At a charge of −1, it has 2 Te at 2.19 Å, 2 O at 2.65 Å and 4 K at 2.85 to 3.10 Å.", "At a charge of +1, DD-RSH-CAM leaves a force of 0.9 eV/Å, net of any in the perfect cell, on an atom, so that state might gain up to some tenths of an eV by relaxing. With self-interaction taken out, the study in r²SCAN traps an electron 2.36 eV from the conduction-band bottom, at a charge of 0. Methods can differ by half an eV or more on such a carrier, even on one structure.", "The charge 0 is stable by only 0.04 eV, which is within this method's error, so it may not be stable at all. In the study in r²SCAN, the last electron at a charge of −1 is bound hardly more deeply, if at all, than one that traps itself in the perfect crystal, which gains 0.63 eV with its self-interaction avoided. So it may belong or pass to the host, and that charge may not be stable. In our tests on nine oxides of Zn, Cd or main-group metals, DD-RSH-CAM's gap was always wider than the measured one, by 0.7 eV on average. So this gap may be too wide, and levels may lie nearer one edge or both than is given.", "Another form of this crystal is 3 meV per atom lower, so this one may be unstable to a distortion that this supercell can't hold."], "on_the_method": {"known_error": "This sort of defect wasn't checked systematically, but donors' levels deeper than 0.1 eV were 0.4 eV from measured ones on average, and anion vacancies' 0.2 eV."}}, "run_times": {"this_property": ["Our DFT code, r²SCAN DFPT permittivity and Born charges with their ground state (12 atoms, 4×4×4 k-mesh, further k-points of its own for the field's response): 9 s on 16 vCPUs (AMD EPYC).", "Our DFT code, RPA@r²SCAN dielectric matrix at one q-point with its ground state (12 atoms, 3 k-points, 1,008 empty bands, 150 eV screening cutoff): 19 s on 16 vCPUs (Intel Xeon).", "Our DFT code, DD-RSH-CAM single point (12 atoms, 3×3×3 k-mesh): 51 s on 16 vCPUs (Intel Xeon).", "Our DFT code, DD-RSH-CAM's screened stand-in single point with band energies (12 atoms, 3×3×3 k-mesh, bands at 3 k-points): 97 s on 16 vCPUs (Intel Xeon).", "Our DFT code, r²SCAN single point (12 atoms, 4×4×4 k-mesh): 8 s on 4 vCPUs (AMD EPYC).", "Our DFT code, HSE06 single point with band energies (12 atoms, 3×3×3 k-mesh, bands at 3 k-points): 43 s on 16 vCPUs (AMD EPYC).", "Our DFT code, r²SCAN single point with band energies (12 atoms, 81 k-points, bands at 4 k-points): 9 s on 4 vCPUs (AMD EPYC).", "Our DFT code, r²SCAN DFPT Γ-point phonons, permittivity and Born charges with their ground state (12 atoms, 4×4×4 k-mesh, further k-points of its own for the field's response): 24 s on 16 vCPUs (AMD EPYC).", "pydefect, finite-size charge corrections, 20 runs: 2 to 5 s each on 4 vCPUs (AMD EPYC), summing to 50 s.", "Its runs, timed or not, include those on the perfect crystal, and the semilocal search for the defect's structures."]}}